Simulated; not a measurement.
{"formula": "Nb2PtS5", "space_group": "C2/m", "property": "band gap", "method": {"name": "HSE06, without phonons or spin–orbit coupling, but for the values that name the coupling", "program": "dft", "known_error": "In our tests on nine compounds of Pd, Pt or Ir without moments, none an oxide, fluoride or chloride, HSE06 missed the measured gap by 0.3 eV on average, either way."}, "notes": ["HSE06's band edges were sought on its k-mesh, at points where the ground state's bands lie at or near their edges, and where its own levels pointed to a narrower gap. So a place that symmetry doesn't fix is usually taken from those bands, and is only rough.", "The change that spin–orbit coupling makes to the gap is from HSE06 made self-consistent with it.", "Coordinates of k are in the reciprocal axes of the conventional cell."], "caution": "Some of these results are doubtful; see the notes after them.", "values": {"band_gap_eV": 0.15, "gap_type": "indirect", "valence_top_at": "near k = (0, 0.18, 0.5)", "conduction_bottom_at": "zone-boundary point k = (0, 0, 0.5)", "least_direct_gap_eV": 0.32, "least_direct_gap_at": "zone-boundary point k = (0, 0, 0.5)", "band_gap_with_spin_orbit_eV": 0.17, "least_direct_gap_with_spin_orbit_eV": 0.32}, "structure": {"cell": {"a": 12.267, "b": 3.31, "c": 16.026, "beta": 110.07}, "sites": [["Pt", "2a", 0, 0, 0], ["Pt", "2c", 0, 0, 0.5], ["Nb", "4i", 0.1343, 0, 0.3711], ["Nb", "4i", 0.4389, 0, 0.8206], ["S", "4i", 0.0915, 0, 0.8939], ["S", "4i", 0.1696, 0, 0.1239], ["S", "4i", 0.2626, 0, 0.6889], ["S", "4i", 0.3599, 0, 0.4977], ["S", "4i", 0.4795, 0, 0.2996]], "relaxed_in": "r²SCAN", "starting_structure": "a guess, made by putting other elements into another crystal's structure, and relaxing or resizing it with learned potentials"}, "ground_state": {"method": "r²SCAN", "program": "dft", "energy_above_hull_meV_per_atom": 35, "band_gap_eV": 0.0, "band_gap_with_spin_orbit_eV": 0.0, "magnetic_order": "none"}, "notes_on_the_results": {"notes": ["In so narrow a gap the coupling may have inverted the bands, which this calculation doesn't check.", "The remaining notes are on the crystal's structure and ground state.", "The ground state's bands, in r²SCAN, touch or overlap only slightly, and that functional can close a real gap."]}, "run_times": {"this_property": ["HSE06 single point with band energies, 8 runs (16 atoms): from 15 s (15 k-points, bands at 5 k-points) to 71 s (64 k-points, bands at 5 k-points) on 16 vCPUs, summing to 4.2 min.", "HSE06 single point, 3 runs (16 atoms): from 12 s (15 k-points) to 28 s (64 k-points) on 16 vCPUs (AMD EPYC), summing to 63 s.", "HSE06+SOC single point with band energies, 3 runs (16 atoms, 40 k-points): from 2.6 min (bands at 5 k-points) to 3.5 min (bands at 3 k-points) on 32 vCPUs, summing to 8.8 min.", "Together these used 6.1 vCPU-hours."]}}